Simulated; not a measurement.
{"formula": "Y2Si3", "space_group": "Cmcm", "property": "relaxed structure and formation energy", "method": {"name": "r²SCAN", "program": "dft", "known_error": "On alloys and other crystals with few anions or none in our tests, it missed measured formation enthalpies by 0.05 eV per atom and volumes by 1.5% on average. Its competing phases and elements may have used one too. Put on one zero, their energies agreed within 0.13 meV per atom in nine of ten, but about one magnetic run in fifty ended in another state."}, "notes": ["A learned potential took the relaxation's first steps, and DFT finished it. No distortion of lower symmetry was looked for, except any that an order of spins or orbitals brings, so the crystal may be unstable against one.", "The hull is built from a list of measured and predicted phases of these elements, in the same method. Most of those were relaxed by a learned potential and then loosely by DFT, which in a few left the potential's cell as it was.", "In our tests the cohesive energies of 22 transition metals missed by 0.4 eV per atom on average, and a compound carries its elements' errors in proportion.", "The states at the Fermi level are averaged over about 0.1 eV.", "A label such as Y1 counts that element's sites, in the structure's order.", "The formation energy is relative to hcp Y (ferromagnetic in r²SCAN, unlike the real metal; the moments lower it by about 40 meV per atom) and diamond Si.", "Our list of phases has no other structure of this formula, so none was compared."], "values": {"formation_energy_eV_per_atom": -0.716, "energy_above_hull_meV_per_atom": 44, "cohesive_energy_eV_per_atom": 5.16, "band_gap_eV": 0.0, "states_at_fermi_level_per_eV_per_atom": 0.36, "unenhanced_sommerfeld_coefficient_mJ_per_K2_per_mol_of_atoms": 0.85, "density_g_per_cm3": 4.35, "volume_Å3_per_atom": 20.03, "magnetic_order": "none", "dimensions_of_bonding": 3, "is_polar": false, "nearest_neighbours_Å": {"Si–Si": 2.31, "Y–Si": 2.92}, "neighbours": {"Y1": "12 Si at 3.06 to 3.36 Å", "Y2": "7 Si (2 at 2.92, 4 at 2.93 and 1 at 2.95 Å) and 4 Y at 3.69 Å", "Si1": "3 Si (1 at 2.31 and 2 at 2.43 Å) and 6 Y (2 at 2.92 and 4 at 3.11 Å)", "Si2": "3 Si at 2.31 Å and 6 Y (4 at 3.06 and 2 at 3.10 Å)", "Si3": "2 Si at 2.43 Å (108° apart) and 7 Y (4 at 2.93, 1 at 2.95 and 2 at 3.36 Å)"}, "lowest_mixture_of_other_formulas": [{"formula": "Y3Si5", "space_group": "P-62c", "share_of_atoms": 0.8, "formation_energy_eV_per_atom": -0.725, "structure_is_from": "our own calculations"}, {"formula": "YSi", "space_group": "Cmcm", "share_of_atoms": 0.2, "formation_energy_eV_per_atom": -0.9, "structure_is_from": "the Materials Project"}], "energy_above_that_mixture_meV_per_atom": 44}, "structure": {"cell": {"a": 4.154, "b": 24.51, "c": 3.934}, "sites": [["Y", "4c", 0, 0.0692, 0.25], ["Y", "4c", 0, 0.7975, 0.25], ["Si", "4c", 0, 0.3813, 0.25], ["Si", "4c", 0, 0.4755, 0.25], ["Si", "4c", 0, 0.677, 0.25]], "relaxed_in": "r²SCAN", "before_relaxation": {"source": "a guess, made by putting other elements into another crystal's structure, and relaxing or resizing it with learned potentials", "space_group": "Cmcm", "cell": {"a": 4.156, "b": 24.671, "c": 3.946}, "sites": [["Y", "4c", 0, 0.0704, 0.25], ["Y", "4c", 0, 0.7967, 0.25], ["Si", "4c", 0, 0.3808, 0.25], ["Si", "4c", 0, 0.4751, 0.25], ["Si", "4c", 0, 0.6768, 0.25]]}}, "notes_on_the_results": {"notes": ["The relaxed crystal is itself among the listed phases, one built by analogy with a form of Tb₂Si₃.", "No lower state came from starting with parallel spins."]}, "run_times": {"relaxation_and_ground_state": ["The learned potential PET-MAD, first guess at the structure, which DFT may not use (10 atoms): 11 s on 4 vCPUs (AMD EPYC).", "r²SCAN single point, 5 runs (10 atoms): from 8 s (144 k-points, light settings) to 17 s (440 k-points) on 4 vCPUs (AMD EPYC), summing to 61 s.", "r²SCAN relaxation (10 atoms, 196 k-points, 5 steps): 8 s on 16 vCPUs (AMD EPYC).", "r²SCAN single point with band energies (10 atoms, 224 k-points, bands at 204 k-points): 10 s on 16 vCPUs (AMD EPYC).", "Together these used 9.6 vCPU-minutes."]}}